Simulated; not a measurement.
{"formula": "Li7(NH)3(NH2)", "space_group": "Pna2_1", "property": "spin–orbit splittings at the band edges", "method": {"name": "r²SCAN with spin–orbit coupling", "program": "dft", "known_error": "In our tests on 11 semiconductors with no atom heavier than tellurium, r²SCAN's split-off energies were typically 5% under the measured ones (in Carrier and Wei, arXiv:cond-mat/0403409), while its gaps are usually too narrow, and its spin splittings have had only one test against measurement (Sakano et al., arXiv:1205.3005)."}, "notes": ["The bands, and so the gap, were made self-consistent with spin–orbit coupling, with no atom moved.", "The remaining notes are on the crystal's structure and ground state.", "The gap in r²SCAN is typically 20 to 30% too narrow, by our tests."], "values": {"r²SCAN_gap_without_the_coupling_eV": 2.98, "r²SCAN_gap_with_the_coupling_eV": 2.98, "valence_top_at": "Γ", "conduction_bottom_at": "Γ", "valence_spin_splitting_meV": 0, "valence_spin_splitting_coefficient_α_eV_Å": "under 0.05", "conduction_spin_splitting_meV": 0, "conduction_spin_splitting_coefficient_α_eV_Å": "under 0.05"}, "structure": {"cell": {"a": 7.003, "b": 10.315, "c": 7.087}, "sites": [["Li", "4a", -0.0058, 0.1186, 0], ["Li", "4a", -0.0034, 0.8948, 0.0691], ["Li", "4a", 0.0162, 0.6282, 0.5228], ["Li", "4a", 0.1931, 0.9098, 0.7795], ["Li", "4a", 0.2239, 0.0909, 0.2843], ["Li", "4a", 0.2393, 0.3625, 0.7968], ["Li", "4a", 0.247, 0.6362, 0.2909], ["N", "4a", -0.0054, 0.7667, 0.7632], ["N", "4a", 0.0036, 0.7575, 0.29], ["N", "4a", 0.2418, 0.9894, 0.5293], ["N", "4a", 0.232, 0.0102, 0.0256], ["H", "4a", -0.0028, 0.2935, 0.6653], ["H", "4a", 0.0009, 0.707, 0.8777], ["H", "4a", 0.1308, 0.2608, 0.2003], ["H", "4a", 0.1367, 0.5435, 0.0481], ["H", "4a", 0.1551, 0.4465, 0.5287]], "relaxed_in": "r²SCAN", "starting_structure": "a calculated one from the Materials Project"}, "ground_state": {"method": "r²SCAN", "program": "dft", "energy_above_hull_meV_per_atom": 6, "magnetic_order": "none"}, "notes_on_the_results": {"notes": ["Without the coupling, neither edge is a threefold level that lies clear of the other bands, so no split-off energy is given.", "Spins at the valence edge: the band's two branches lie within 1 meV of each other. Near Γ they have no splitting that is linear in k, or one with a coefficient under 0.05 eV Å.", "Spins at the conduction edge: the band's two branches lie within 1 meV of each other. Near Γ they have no splitting that is linear in k, or one with a coefficient under 0.05 eV Å."]}, "run_times": {"this_property": ["r²SCAN+SOC single point with band energies (64 atoms, 24 k-points, with a search for the band edges over many further k-points): 3.8 min on 16 vCPUs (Intel Xeon)."]}}